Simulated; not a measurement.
{"formula": "Na2Sn(OH)6", "space_group": "R-3", "property": "Seebeck coefficient against doping and temperature", "of": {"carriers": "electrons"}, "method": {"name": "Boltzmann equation at a constant relaxation time, on r²SCAN's bands with spin–orbit coupling and without rVV10", "program": "The DFT code and BoltzTraP2 26.3.1", "known_error": "In our only tests with gaps over 1 eV in r²SCAN, on three oxides and TiCoSb, whose gaps reach 2.2 eV, it fell short of all 14 measured coefficients, typically by a third."}, "notes": ["BoltzTraP2 interpolated the bands from 116 k-points that symmetry leaves distinct, and misses further points near the edges by about 2 meV.", "Each mass is that of one parabolic band with as many electrons and the same conductivity or Seebeck coefficient.", "The values without an axis are for grains of all orientations side by side.", "While one sign of carrier conducts, the coefficient depends on how the relaxation time changes with energy, and not on its length. The second set of values has scattering in proportion to the density of states, which in doped crystals missed measurements by more, nearly always falling short, and sometimes had the wrong sign.", "The highest power factor is sought among the dopings of 10¹⁷ to 10²¹ per cm³ that give the coefficient the carriers' own sign, and leave the Fermi level within 0.5 eV of the gap.", "Doping only moves the Fermi level in the static crystal's bands, which is crude at 10²¹ per cm³. Phonon drag and polarons are left out, and whether the crystal can be so doped or so heated isn't calculated.", "The remaining notes are on the crystal's structure and ground state.", "A real form can lie above another if it is made at high pressure or temperature. DFT can also misrank two forms, as r²SCAN puts rutile above anatase, and hcp Co above bcc.", "The gap in r²SCAN+rVV10 is typically 20 to 30% too narrow, by our tests."], "caution": "Some of these results are doubtful; see the notes after them.", "structure": {"cell": {"a": 5.875, "c": 13.922}, "sites": [["Na", "6c", 0, 0, 0.333], ["Sn", "3a", 0, 0, 0], ["O", "18f", 0.0373, 0.3724, 0.7479], ["H", "18f", 0.0937, 0.7057, 0.519]], "relaxed_in": "r²SCAN+rVV10", "starting_structure": "a calculated one from the Materials Project"}, "values": {"net_doping_per_cm3": [1e+18, 1e+19, 1e+20, 1e+21], "seebeck_coefficient_microvolt_per_K": {"300 K": [-392, -202, -63, null], "600 K": [-482, -287, -116, null], "900 K": [-535, -339, -157, null]}, "seebeck_coefficient_with_scattering_by_density_of_states_microvolt_per_K": {"300 K": [-342, -160, -40, null], "600 K": [-433, -240, -80, null], "900 K": [-485, -290, -114, null]}, "seebeck_coefficient_by_axis_microvolt_per_K": {"a": {"300 K": [-392, -202, -62, null], "600 K": [-481, -286, -115, null], "900 K": [-535, -338, -156, null]}, "c": {"300 K": [-392, -202, -63, null], "600 K": [-483, -288, -117, null], "900 K": [-537, -340, -158, null]}}, "conductivity_over_relaxation_time_1e18_per_ohm_m_s": {"300 K": [0.061, 0.61, 5.8, null], "600 K": [0.06, 0.59, 5.7, null], "900 K": [0.058, 0.58, 5.6, null]}, "conductivity_over_relaxation_time_by_axis_1e18_per_ohm_m_s": {"a": {"300 K": [0.064, 0.63, 6.0, null], "600 K": [0.062, 0.62, 5.9, null], "900 K": [0.06, 0.6, 5.8, null]}, "c": {"300 K": [0.057, 0.56, 5.5, null], "600 K": [0.055, 0.55, 5.4, null], "900 K": [0.054, 0.54, 5.3, null]}}, "fermi_level_above_the_conduction_band_bottom_eV": {"300 K": [-0.05, 0.02, 0.17, null], "600 K": [-0.16, -0.03, 0.15, null], "900 K": [-0.29, -0.1, 0.13, null]}, "conductivity_mass_in_electron_masses": {"300 K": [0.46, 0.46, 0.48, null], "600 K": [0.47, 0.47, 0.49, null], "900 K": [0.48, 0.49, 0.5, null]}, "seebeck_mass_in_electron_masses": {"300 K": [0.45, 0.45, 0.46, null], "600 K": [0.46, 0.46, 0.46, null], "900 K": [0.46, 0.46, 0.47, null]}, "highest_power_factor_over_relaxation_time_1e10_W_per_m_K2_s": {"300 K": 2.8, "600 K": 7.8, "900 K": 14}, "doping_at_that_power_factor_per_cm3": {"300 K": 3e+19, "600 K": 8e+19, "900 K": 1e+20}, "seebeck_coefficient_at_that_power_factor_microvolt_per_K": {"300 K": -131, "600 K": -132, "900 K": -136}, "gap_of_these_bands_eV": 4.25}, "ground_state": {"method": "r²SCAN+rVV10", "program": "dft", "energy_above_hull_meV_per_atom": 8, "magnetic_order": "none"}, "notes_on_the_results": {"notes": ["The bands have a gap of 4.25 eV, against a gap of 4.25 eV without spin–orbit coupling.", "Within 0.3 eV of their bottom, the conduction bands have minima at Γ (one valley).", "A null Seebeck coefficient at one doping is where the Fermi level would lie over 0.5 eV beyond the gap, which wasn't calculated.", "The remaining notes are on the crystal's structure and ground state.", "The crystal's relaxation moved far from the starting structure.", "The crystal lies 8 meV per atom above another structure of this formula, one from OQMD in space group P-3."]}, "run_times": {"this_property": ["r²SCAN single point, 2 runs (15 atoms): 5 s (4×4×4 k-mesh) and 10 s (7×7×7 k-mesh) on 4 vCPUs (AMD EPYC).", "r²SCAN single point with band energies, 2 runs (15 atoms, 4×4×4 k-mesh): 6 s (bands at 25 k-points) and 9 s (bands at 81 k-points) on 4 vCPUs (AMD EPYC).", "r²SCAN+SOC single point with band energies, 3 runs (15 atoms, 4×4×4 k-mesh): from 3 s (bands at 28 k-points) to 10 s (bands at 68 k-points) on 16 vCPUs, summing to 18 s.", "BoltzTraP2, band interpolation and Boltzmann transport (15 atoms, 9 bands, 116 irreducible k-points): 7 s on 4 vCPUs (AMD EPYC).", "BoltzTraP2, band interpolation and search for valleys (15 atoms, 9 bands, 116 irreducible k-points): 4 s on 4 vCPUs (AMD EPYC).", "Together these used 7.5 vCPU-minutes."]}}